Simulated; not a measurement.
{"formula": "CeCuGe", "space_group": "P6_3/mmc", "property": "optical response and colour of a metal", "method": {"name": "r²SCAN", "program": "dft", "known_error": "In our tests on 21 metals, its reflectance near 633 nm missed the measured one by 4 percentage points in the median, but by 19 to 28 in copper, TiN and AuAl₂, and in an earlier test by 38 in VN."}, "notes": ["The spectrum is that of independent particles, without local fields or spin–orbit coupling. The free electrons' damping isn't calculated, but taken as 0.1 eV. The transitions between bands are smeared by 0.1 eV, and their lifetimes, which would smooth peaks and dips, are left out.", "A reflectance is a flat surface's at normal incidence, and the colour is that of its mirror reflection in daylight. They and ε are means over polarisations. The film is free-standing and has that mean ε, and the sunlight is AM1.5G. The sphere is far smaller than the wavelength, and a value for a range is a mean over photon energy. The dip is the lowest clear local minimum from 390 to 750 nm, and its place is only rough.", "r²SCAN puts the filled d bands of Cu too high, so any transitions from them begin too low, in a true metal by some tenths of an eV. These are the figures of the magnetic order that is given, and can change much with that order. The plasma energy and colour can be far off if the moments are false. Correlation, which makes the electrons of a narrow f band heavier, is left out, so the real plasma energies are probably lower. r²SCAN misplaces the f levels of Ce, so the transitions from or to them are unreliable.", "The lowest plasmon is taken as the first energy at which ε₁ rises through zero with an ε₂ under 2, or under 5 if that zero is sharp. The strongest peak of energy loss can lie far higher. Over 8 eV ε₁ often grazes zero, so the plasmon can be many eV wide, and another zero could have counted. Its energy hasn't been tested against measurement.", "The remaining notes are on the crystal's structure and ground state.", "r²SCAN leaves the 4f electron of trivalent Ce at the Fermi level, which can make an insulator a metal. A partly filled 4f shell has several states in r²SCAN, and a calculation can end in one that is up to 0.1 eV per atom above the lowest.", "r²SCAN can give a metal moments that are too large, or that the real one lacks, and can choose the wrong order."], "caution": "The crystal's structure or ground state is in some doubt; see the notes after the results.", "structure": {"cell": {"a": 4.264, "c": 8.068}, "sites": [["Ce", "2a", 0, 0, 0], ["Cu", "2c", "1/3", "2/3", 0.25], ["Ge", "2d", "1/3", "2/3", 0.75]], "relaxed_in": "r²SCAN", "starting_structure": "a measured one from the Crystallography Open Database"}, "values": {"unscreened_plasma_energy_of_free_electrons_eV": 1.54, "least_unscreened_plasma_energy_over_polarisations_eV": 0.75, "polarisation_of_plasmon_and_onset": "across c", "lowest_plasmon_eV": 13.9, "interband_onset_eV": null, "reflectance_percent": {"450 nm": 39, "550 nm": 45, "633 nm": 51, "650 nm": 51}, "permittivity_at_633_nm": {"ε1": 0.84, "ε2": 18}, "dip_in_reflectance": {"wavelength_nm": 410, "reflectance_percent": 36}, "interband_ε2": {"0.5 eV": 9.3, "0.75 eV": 11, "1 eV": 29, "1.25 eV": 33, "1.5 eV": 24, "2 eV": 16, "3 eV": 9.4, "5 eV": 11}, "colour_CIELAB": {"L*": 73, "a*": 1, "b*": 8, "C*": 8}, "sunlight_absorbed_by_an_opaque_piece_percent": 51, "daylight_through_a_10_nm_film_percent": 31, "width_of_hyperbolic_range_eV": 0.0, "absorption_of_a_small_sphere_in_water_um2_per_um3": {"400 to 700 nm": 16, "700 to 1350 nm": 4.5}, "mean_interband_ε2_from_800_to_2500_nm": 22}, "ground_state": {"method": "r²SCAN", "program": "dft", "energy_above_hull_meV_per_atom": 0, "magnetic_order": "ferromagnetic", "kind_of_order_is_decided_in_this_method": false}, "notes_on_the_results": {"notes": ["The free electrons' plasma energy is 1.54 eV (1.8 across c and 0.7 along c). The plasmon is given for light polarised across c, where the crystal conducts best. That polarisation's ε₁ first rises through zero at 0.42 eV, but with an ε₂ of 18 that is too damped to count as a plasmon. The lowest zero that is sharp, or has little loss, is the plasmon at 13.90 eV.", "Up to 8 eV, the mean ε₂ of the transitions between bands has local peaks of 35 at 1.2 eV and 13 at 3.4 eV. For light polarised across c, the ε₂ of the transitions between bands is already over 1 at 0.3 eV, the lowest energy that is looked at, so no onset is given. A clear window, in which it stays under 1 just above the plasmon, is looked for only where the plasmon lies under 5 eV.", "At 633 nm, by axis, ε is −0.64 + 19i across c and 3.8 + 15i along c. Depending on the polarisation, it reflects 54% across c and 45% along c, a contrast of 8 points by the unrounded values.", "The absorption of a small sphere of it in water has no strong, clear peak between 0.5 and 5 eV, but rises to 46 μm² per μm³ by 5 eV. The sphere's plasmon needs ε₁ near −3.5 and a small ε₂.", "From 4.80 eV to 5.03 eV, ε₁ is negative for one polarisation and positive for another, and that is the widest of several such stretches. But to count as hyperbolic it has to be larger in size than ε₂ in both, and no such range is 0.05 eV wide. Within that stretch it comes nearest at 4.90 eV, where ε is 1.3 + 11i across c and −1.5 + 11i along c.", "The remaining notes are on the crystal's structure and ground state.", "Learned potentials relaxed some other structures of this formula and put them higher, and DFT didn't calculate them, so one may still be lower.", "The magnetic order is undecided, since the lowest states are too close to rank with confidence."]}, "run_times": {"this_property": ["r²SCAN single point with independent-particle optics (6 atoms, 864 k-points, 61 empty bands, spin-polarised): 21 min on 4 vCPUs (AMD EPYC)."]}}